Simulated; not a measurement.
{"material": "amorphous SiO₂", "defect": "Pt in place of Si", "method": "These results are calculated by density functional theory, in the hybrid HSE06 unless a key names another functional. The film is modelled by 6 periodic cells, with no surface, which were chosen from 12 for a low energy, a wide gap and few dangling bonds. First the learned potential PET-MAD-S 1.6 quenched them from the melt at about 80 K/ps, with springs to keep hot anions from pairing. r²SCAN then aged each by keeping whichever of over 100 local disturbances lowered it, and r²SCAN+rVV10 relaxed it to zero stress. Plain r²SCAN then relaxed its atoms once more. Each site is a random Si atom of a cell. The film only relaxes about the defect, and isn't melted or annealed with it, so an impurity that was there during growth may be bonded otherwise. Our plane-wave PAW DFT code relaxed each charge at fixed volume and spin, first in r²SCAN (500 eV) from distorted starts and from the neighbouring charges' structures, and then in HSE06 (450 eV) from the best of those, at the k-point (¼, ¼, ¼), with Γ too for the band edges. Spin–orbit coupling and zero-point motion are left out. Charged cells have Kumagai and Oba's correction, and vertical levels that of Gake et al., both in our own code, with the film's dielectric constants from perturbation theory in r²SCAN, at Γ in one to three of its cells.", "known_error": "In our tests, mostly on vacancies, H and main-group guests in oxides and nitrides, a site's thermodynamic level in HSE06 moved by 0.05 eV in VASP at the same structures (root mean square), by 0.2 in a cell four times as large, and by 0.2 with 60% more starts, which moved a mean of six sites by 0.1. Most hardly moved, and a few by 1 eV or more. Those starts moved HSE06's vertical levels by 0.4 eV, and formation energies in both HSE06 and r²SCAN by 0.2, apart from two sites in Si₃N₄. Where we compared them, HSE06's gaps of such cells lay from about 1.5 eV under measured ones (SiO₂ and AlN) to about 1 over (Nb₂O₅), so whether a level near an edge is in a real film's gap isn't settled.", "check_against_measurements": "In HSE06, eleven vertical levels in amorphous oxides were 0.9 eV from measured absorption, photoemission and detrapping energies (root mean square), which misses our bar of 0.6, though an absorption also has the attraction that these leave out. The error in a change was 1.2 eV, against 2.1 for predicting none. HSE06's thermodynamic levels in two silicate glasses failed against redox potentials in melts: under 80% of pairs were in order, and changes were worse than predicting none. A melt compensates each charge and these cells don't, and the errors follow the defect's charge, by about 1 eV for each unit.", "warnings": ["Some of these results are doubtful; see the notes after them."], "definitions": "A level is the Fermi level at which two relaxed charges are equal in energy, whatever barrier lies between them. A vertical level keeps the atoms of its first charge, and has no attraction between electron and hole. Each method's edges are its own highest filled and lowest empty levels of the same cell with nothing added. They can be tail states, and they and the film's own traps can lie on the miscoordinated atoms that a fast quench leaves. U is the level at which a charge gains an electron less that at which it loses one. It is given only at sites where every carrier is on or beside the defect, and the spin on the Pt changes in both steps with no bond between anions made or broken, so its mean needn't be the difference of the mean levels. A carrier counts as spread if under about half of it lies in a sphere of 15 atoms' volume. So small a cell can't hold a shallow, hydrogen-like state. A state with no unpaired electron is spin-restricted. Each method has its own state of each charge, which is the lowest that it found, except that one with a spread carrier has to be 0.7 eV lower to count, and one with a carrier trapped elsewhere 0.5 eV. Charges that weren't tried can be lower, as the film itself can trap further carriers. A bond is any contact within 0.45 Å of the covalent radii's sum that no third atom bridges at over 80°. Formation energies have the Fermi level at the method's own valence edge, and exchange atoms with fcc Pt and Si. They leave out what the glass itself gained, where undoing the defect shows a gain. If the Pt held all the change, its formal valence would be the charge plus 4. An atom's spin or share is that in its Voronoi cell.", "charges_tried": ["+1", "0", "−1", "−2"], "charges_left_out_as_too_large_for_the_cell": ["−3", "−4"], "site": "6 of 6", "place_angstrom": [5.61, 2.02, 8.21], "bonds_of_the_Si_that_was_there_in_r2scan": "O at 1.60, O at 1.61, O at 1.62, O at 1.62 Å", "the_host_cells_atoms_by_number_of_bonds_in_r2scan": {"O": {"2": 72}, "Si": {"4": 36}}, "structure_before_relaxing_made_from_the_r2scan_host": {"lattice_angstrom": [[11.895, -0.315, -0.535], [-0.315, 11.763, -0.245], [-0.535, -0.245, 11.568]], "positions_angstrom": {"O1": [7.01, 2.31, 7.44], "O2": [3.79, 7.68, 5.48], "O3": [6.27, 6.72, 5.61], "O4": [5.13, 6.77, 0.76], "O5": [3.93, 9.84, 2.13], "O6": [6.2, 2.15, 0.77], "O7": [4.77, 0.91, 2.58], "O8": [8.99, 0.63, 6.83], "O9": [10.83, 5.07, 5.82], "O10": [11.4, 1.51, 8.77], "O11": [4.18, 3.23, 3.4], "O12": [0.66, 2.2, 5.0], "O13": [10.05, 10.08, 6.47], "O14": [0.04, 6.63, 8.41], "O15": [2.13, 10.5, 0.28], "O16": [8.41, 5.44, 6.81], "O17": [2.08, 1.24, 6.97], "O18": [3.14, 10.77, 6.29], "O19": [2.69, 3.73, 0.5], "O20": [10.22, 3.77, 8.01], "O21": [8.09, 3.7, -0.16], "O22": [11.34, 9.87, 0.41], "O23": [8.19, 1.07, -0.55], "O24": [7.39, 6.51, 1.95], "O25": [7.14, 1.1, 5.07], "O26": [2.71, 5.65, 10.67], "O27": [1.07, 5.8, 0.58], "O28": [11.13, 7.71, 5.82], "O29": [10.66, 0.18, 4.89], "O30": [2.34, 1.82, 2.39], "O31": [4.39, 5.68, 4.0], "O32": [10.57, 6.44, 10.13], "O33": [2.72, 7.92, 7.86], "O34": [10.15, 0.17, 10.63], "O35": [3.76, 1.35, 0.21], "O36": [8.92, 3.07, 5.81], "O37": [5.31, 3.92, 5.64], "O38": [3.78, 5.61, 7.1], "O39": [8.96, 4.37, 2.26], "O40": [5.44, 11.28, 0.52], "O41": [9.53, -0.34, 1.28], "O42": [0.64, 4.11, 9.96], "O43": [2.88, 8.02, 0.55], "O44": [6.59, 4.36, 3.34], "O45": [10.07, 8.13, 8.19], "O46": [5.7, 10.63, 5.77], "O47": [10.46, 4.79, 0.2], "O48": [4.04, 7.93, 10.1], "O49": [5.84, 2.22, 9.77], "O50": [2.49, 10.02, 9.41], "O51": [0.55, 3.34, 7.46], "O52": [8.44, 6.0, 4.28], "O53": [2.68, 3.6, 5.96], "O54": [6.37, 9.0, 1.28], "O55": [4.45, 3.1, 7.88], "O56": [3.46, 1.0, 4.77], "O57": [0.42, 8.62, 10.13], "O58": [10.0, 2.28, 0.91], "O59": [5.52, 7.82, 3.32], "O60": [1.1, 1.72, 0.12], "O61": [11.25, 7.17, 1.14], "O62": [8.12, 10.59, 4.76], "O63": [6.15, 10.86, 3.13], "O64": [8.51, 7.96, 6.07], "O65": [1.36, 9.08, 2.39], "O66": [5.13, 0.51, 7.88], "O67": [4.7, 9.65, 8.07], "O68": [0.16, 11.23, 9.79], "O69": [-0.16, 0.5, 3.05], "O70": [0.94, 11.39, 4.85], "O71": [10.65, 9.41, 2.6], "O72": [1.41, 6.48, 6.14], "Si73": [6.69, 2.12, 11.11], "Si74": [2.58, 0.16, 5.86], "Si75": [11.22, 7.31, 8.96], "Si76": [-0.22, 8.99, 2.05], "Si77": [2.59, 9.38, 1.37], "Si78": [11.45, 6.03, 0.0], "Si79": [4.05, 4.07, 6.67], "Si80": [5.48, 10.26, 1.8], "Si81": [9.93, 8.48, 6.62], "Si82": [5.12, 0.99, 1.01], "Si83": [1.14, 10.05, 10.3], "Si84": [6.65, 11.24, 4.6], "Si85": [9.39, 3.79, 0.82], "Si86": [8.01, 1.81, 6.27], "Si87": [10.57, 10.74, 1.59], "Si88": [7.88, 6.53, 5.71], "Si89": [9.61, 0.86, 0.18], "Si90": [4.62, 10.83, 6.95], "Si91": [1.51, 4.69, 11.2], "Si92": [9.32, 11.23, 5.64], "Si93": [5.01, 7.03, 4.63], "Si94": [6.11, 7.49, 1.82], "Si95": [2.91, 6.91, 6.63], "Si96": [7.85, 5.31, 2.94], "Si97": [2.47, 2.16, 0.8], "Si98": [-0.25, 3.35, 8.85], "Si99": [0.13, 0.71, 4.62], "Si100": [1.46, 2.62, 6.36], "Si101": [9.59, 4.33, 6.61], "Si102": [5.17, 4.27, 4.07], "Si103": [-0.3, 0.79, 10.53], "Si104": [3.52, 8.88, 8.88], "Si105": [3.64, 1.73, 3.36], "Si106": [3.45, 6.96, 11.27], "Si107": [-0.07, 6.61, 6.78], "Pt108": [5.61, 2.02, 8.21]}}, "gap_in_hse06_ev": 7.48, "gap_in_r2scan_ev": 6.37, "levels": [{"charges": "+1/0", "above_valence_edge_in_hse06_ev": 1.06, "below_conduction_edge_in_hse06_ev": 6.43, "above_valence_edge_in_r2scan_ev": 0.51}, {"charges": "0/−1", "above_valence_edge_in_hse06_ev": 3.11, "below_conduction_edge_in_hse06_ev": 4.38, "above_valence_edge_in_r2scan_ev": 2.45}, {"charges": "−1/−2", "above_valence_edge_in_hse06_ev": 5.39, "below_conduction_edge_in_hse06_ev": 2.09, "above_valence_edge_in_r2scan_ev": 4.65}], "vertical_levels": [{"from_charge": "+1", "to_charge": "0", "above_valence_edge_in_hse06_ev": 2.06, "below_conduction_edge_in_hse06_ev": 5.43}, {"from_charge": "0", "to_charge": "+1", "above_valence_edge_in_hse06_ev": 0.1, "below_conduction_edge_in_hse06_ev": 7.38}, {"from_charge": "0", "to_charge": "−1", "above_valence_edge_in_hse06_ev": 4.23, "below_conduction_edge_in_hse06_ev": 3.25}, {"from_charge": "−1", "to_charge": "0", "above_valence_edge_in_hse06_ev": 2.07, "below_conduction_edge_in_hse06_ev": 5.42}, {"from_charge": "−1", "to_charge": "−2", "above_valence_edge_in_hse06_ev": 6.37, "below_conduction_edge_in_hse06_ev": 1.11}, {"from_charge": "−2", "to_charge": "−1", "above_valence_edge_in_hse06_ev": 4.48, "below_conduction_edge_in_hse06_ev": 3.0}], "u_by_charge_in_hse06_ev": {"0": 2.05, "−1": 2.29}, "states_in_hse06": [{"charge": "+1", "unpaired_electrons": 3, "carriers": "on or beside the defect", "lowest_of_the_charges_tried_at_fermi_levels": "below 1.06 eV", "formation_energy_in_r2scan_ev": 10.0, "correction_included_in_hse06_ev": 0.58, "bonds_of_the_added_Pt": "O at 1.84, O at 1.84, O at 1.85, O at 1.87 Å", "atoms_with_most_spin": [{"atom": "Pt108", "spin": 1.26}, {"atom": "O66", "spin": 0.44, "from_the_added_atom_angstrom": 1.8, "bonds": "Si at 1.69, Pt at 1.84 Å"}, {"atom": "O1", "spin": 0.41, "from_the_added_atom_angstrom": 1.9, "bonds": "Si at 1.67, Pt at 1.85 Å"}, {"atom": "O55", "spin": 0.39, "from_the_added_atom_angstrom": 1.9, "bonds": "Si at 1.68, Pt at 1.87 Å"}], "other_minima": [{"uncorrected_energy_over_this_in_hse06_ev": 0.21, "unpaired_electrons": 1}, {"uncorrected_energy_over_this_in_hse06_ev": 0.25, "unpaired_electrons": 1}], "unpaired_electrons_tried_in_either_method": [1, 3, 5], "starts": {"HSE06": 6, "r²SCAN": 14}, "largest_force_ev_per_angstrom": 0.017, "relaxed_positions_of_atoms_that_moved_over_0.15_angstrom": {"O1": [7.36, 1.56, 7.78], "O6": [5.99, 2.19, 0.25], "O7": [4.92, 1.07, 2.38], "O8": [9.36, 0.58, 6.64], "O11": [4.36, 3.17, 3.6], "O12": [0.64, 2.15, 4.83], "O13": [10.23, 10.03, 6.27], "O17": [2.05, 1.11, 6.75], "O18": [3.07, 10.62, 6.04], "O19": [2.78, 3.72, 0.34], "O21": [8.03, 3.9, 0.2], "O22": [11.29, 9.82, 0.26], "O23": [8.24, 1.38, -0.66], "O24": [7.31, 6.45, 2.1], "O25": [7.2, 1.02, 5.19], "O29": [10.66, 0.03, 4.51], "O30": [2.47, 1.95, 2.33], "O31": [4.45, 5.58, 4.22], "O35": [3.66, 1.23, 0.09], "O36": [8.76, 3.09, 6.0], "O37": [5.25, 3.84, 5.94], "O38": [3.64, 5.59, 7.21], "O39": [9.07, 4.46, 2.5], "O42": [0.79, 4.1, 9.78], "O44": [6.74, 4.35, 3.7], "O46": [5.7, 10.5, 5.68], "O49": [6.3, 3.07, 9.6], "O51": [0.44, 3.17, 7.33], "O52": [8.48, 6.16, 4.41], "O55": [4.08, 3.08, 8.13], "O56": [3.55, 0.86, 4.59], "O64": [8.47, 8.05, 6.25], "O66": [4.91, 0.57, 7.37], "O69": [-0.13, 0.51, 2.75], "O70": [0.96, 11.35, 4.54], "O71": [10.6, 9.47, 2.47], "Si73": [6.76, 2.43, 11.06], "Si74": [2.57, 0.07, 5.61], "Si79": [3.87, 4.07, 6.79], "Si82": [5.1, 0.96, 0.79], "Si85": [9.42, 3.88, 1.04], "Si86": [8.19, 1.62, 6.33], "Si87": [10.52, 10.75, 1.4], "Si88": [7.88, 6.61, 5.84], "Si90": [4.52, 10.7, 6.74], "Si92": [9.47, 11.13, 5.41], "Si96": [7.9, 5.36, 3.15], "Si99": [0.15, 0.67, 4.33], "Si100": [1.39, 2.51, 6.23], "Si102": [5.27, 4.21, 4.34], "Si105": [3.77, 1.74, 3.27]}}, {"charge": "0", "unpaired_electrons": 2, "carriers": "on or beside the defect", "lowest_of_the_charges_tried_at_fermi_levels": "above 1.06 eV and below 3.11 eV", "formation_energy_in_r2scan_ev": 10.52, "bonds_of_the_added_Pt": "O at 1.85, O at 1.89, O at 1.90, O at 1.93 Å", "atoms_with_most_spin": [{"atom": "Pt108", "spin": 1.01}, {"atom": "O66", "spin": 0.31, "from_the_added_atom_angstrom": 1.9, "bonds": "Si at 1.64, Pt at 1.85 Å"}, {"atom": "O49", "spin": 0.22, "from_the_added_atom_angstrom": 1.9, "bonds": "Si at 1.62, Pt at 1.89 Å"}, {"atom": "O55", "spin": 0.2, "from_the_added_atom_angstrom": 1.9, "bonds": "Si at 1.63, Pt at 1.93 Å"}], "other_minima": [{"uncorrected_energy_over_this_in_hse06_ev": 0.34, "unpaired_electrons": 0}], "unpaired_electrons_tried_in_either_method": [0, 2, 4], "starts": {"HSE06": 2, "r²SCAN": 13}, "largest_force_ev_per_angstrom": 0.023, "relaxed_positions_of_atoms_that_moved_over_0.15_angstrom": {"O1": [7.44, 1.51, 7.92], "O6": [6.05, 2.23, 0.3], "O7": [4.95, 1.1, 2.41], "O8": [9.4, 0.57, 6.65], "O11": [4.3, 3.19, 3.62], "O12": [0.63, 2.14, 4.85], "O13": [10.23, 10.0, 6.26], "O17": [2.03, 1.08, 6.76], "O18": [3.05, 10.57, 6.03], "O19": [2.77, 3.72, 0.37], "O21": [8.06, 3.92, 0.15], "O22": [11.28, 9.84, 0.26], "O23": [8.24, 1.39, -0.65], "O24": [7.28, 6.45, 2.13], "O25": [7.19, 0.99, 5.28], "O28": [11.02, 7.58, 5.79], "O29": [10.66, 0.0, 4.5], "O30": [2.48, 1.91, 2.33], "O31": [4.43, 5.6, 4.19], "O36": [8.74, 3.05, 6.07], "O37": [5.22, 3.87, 5.96], "O38": [3.61, 5.59, 7.21], "O39": [9.02, 4.45, 2.5], "O42": [0.78, 4.09, 9.8], "O44": [6.69, 4.33, 3.71], "O46": [5.69, 10.43, 5.68], "O47": [10.49, 4.84, 0.36], "O49": [6.28, 3.1, 9.58], "O51": [0.42, 3.14, 7.35], "O52": [8.45, 6.13, 4.42], "O55": [4.06, 3.13, 8.22], "O56": [3.54, 0.85, 4.6], "O58": [9.95, 2.35, 1.05], "O59": [5.38, 7.8, 3.38], "O64": [8.44, 8.03, 6.25], "O66": [4.86, 0.53, 7.37], "O69": [-0.12, 0.52, 2.75], "O70": [0.96, 11.34, 4.53], "O71": [10.6, 9.48, 2.46], "Si73": [6.76, 2.47, 10.99], "Si74": [2.57, 0.04, 5.62], "Si79": [3.86, 4.03, 6.87], "Si82": [5.16, 1.01, 0.82], "Si85": [9.4, 3.88, 1.04], "Si86": [8.17, 1.58, 6.46], "Si87": [10.51, 10.76, 1.4], "Si88": [7.85, 6.59, 5.85], "Si89": [9.57, 1.01, 0.18], "Si90": [4.51, 10.7, 6.74], "Si92": [9.47, 11.12, 5.41], "Si96": [7.85, 5.34, 3.16], "Si99": [0.16, 0.67, 4.34], "Si100": [1.39, 2.49, 6.26], "Si101": [9.52, 4.31, 6.74], "Si102": [5.22, 4.22, 4.37], "Si105": [3.77, 1.74, 3.29]}}, {"charge": "−1", "unpaired_electrons": 1, "carriers": "on or beside the defect", "lowest_of_the_charges_tried_at_fermi_levels": "above 3.11 eV and below 5.39 eV", "formation_energy_in_r2scan_ev": 12.97, "correction_included_in_hse06_ev": 0.27, "bonds_of_the_added_Pt": "O at 1.92, O at 1.93, O at 1.96, O at 1.96 Å", "atoms_with_most_spin": [{"atom": "Pt108", "spin": 0.62}, {"atom": "O1", "spin": 0.12, "from_the_added_atom_angstrom": 1.9, "bonds": "Si at 1.61, Pt at 1.92 Å"}, {"atom": "O55", "spin": 0.12, "from_the_added_atom_angstrom": 2.0, "bonds": "Si at 1.61, Pt at 1.96 Å"}], "unpaired_electrons_tried_in_either_method": [1, 3], "starts": {"HSE06": 1, "r²SCAN": 13}, "largest_force_ev_per_angstrom": 0.034, "relaxed_positions_of_atoms_that_moved_over_0.15_angstrom": {"O1": [7.44, 1.34, 7.98], "O2": [3.69, 7.58, 5.57], "O5": [3.94, 10.0, 2.09], "O6": [6.03, 2.24, 0.16], "O7": [5.0, 1.18, 2.36], "O8": [9.43, 0.56, 6.64], "O9": [10.72, 4.93, 5.9], "O11": [4.31, 3.17, 3.69], "O12": [0.66, 2.14, 4.86], "O13": [10.24, 9.98, 6.22], "O16": [8.38, 5.48, 6.96], "O17": [2.04, 1.04, 6.74], "O18": [3.06, 10.51, 5.98], "O19": [2.78, 3.73, 0.37], "O21": [8.02, 3.92, 0.23], "O22": [11.28, 9.85, 0.26], "O23": [8.27, 1.43, -0.63], "O24": [7.24, 6.45, 2.17], "O25": [7.2, 0.96, 5.31], "O27": [1.05, 5.73, 0.44], "O28": [11.0, 7.54, 5.79], "O29": [10.68, -0.01, 4.48], "O30": [2.51, 1.93, 2.33], "O31": [4.46, 5.59, 4.18], "O34": [10.15, 0.29, 10.73], "O35": [3.71, 1.23, 0.1], "O36": [8.69, 3.02, 6.16], "O37": [5.24, 3.91, 6.01], "O38": [3.59, 5.56, 7.27], "O39": [9.03, 4.48, 2.54], "O42": [0.8, 4.09, 9.79], "O44": [6.7, 4.32, 3.75], "O46": [5.7, 10.36, 5.67], "O47": [10.47, 4.86, 0.38], "O49": [6.48, 3.22, 9.5], "O51": [0.43, 3.1, 7.35], "O52": [8.44, 6.14, 4.45], "O55": [4.06, 3.11, 8.3], "O56": [3.56, 0.79, 4.54], "O58": [9.97, 2.37, 1.08], "O59": [5.35, 7.81, 3.4], "O64": [8.43, 8.03, 6.28], "O66": [4.84, 0.52, 7.24], "O67": [4.58, 9.68, 7.98], "O69": [-0.09, 0.52, 2.75], "O70": [0.98, 11.33, 4.53], "O71": [10.61, 9.49, 2.46], "Si73": [6.78, 2.53, 10.9], "Si74": [2.61, 0.01, 5.61], "Si79": [3.9, 3.99, 6.97], "Si82": [5.18, 1.04, 0.77], "Si85": [9.39, 3.9, 1.07], "Si86": [8.13, 1.53, 6.54], "Si87": [10.52, 10.78, 1.41], "Si88": [7.83, 6.59, 5.88], "Si89": [9.57, 1.05, 0.21], "Si90": [4.51, 10.73, 6.72], "Si92": [9.47, 11.12, 5.39], "Si95": [2.79, 6.84, 6.71], "Si96": [7.84, 5.34, 3.19], "Si99": [0.19, 0.66, 4.34], "Si100": [1.43, 2.47, 6.27], "Si101": [9.49, 4.28, 6.78], "Si102": [5.24, 4.21, 4.42], "Si105": [3.81, 1.73, 3.28], "Si107": [-0.18, 6.49, 6.81]}}, {"charge": "−2", "unpaired_electrons": 0, "carriers": "on or beside the defect", "lowest_of_the_charges_tried_at_fermi_levels": "above 5.39 eV", "formation_energy_in_r2scan_ev": 17.62, "correction_included_in_hse06_ev": 1.4, "bonds_of_the_added_Pt": "O at 1.99, O at 1.99, O at 1.99, O at 2.05 Å", "unpaired_electrons_tried_in_either_method": [0, 2], "starts": {"HSE06": 1, "r²SCAN": 12}, "largest_force_ev_per_angstrom": 0.033, "relaxed_positions_of_atoms_that_moved_over_0.15_angstrom": {"O1": [7.47, 1.15, 8.0], "O2": [3.65, 7.57, 5.53], "O3": [6.21, 6.8, 5.73], "O5": [3.95, 10.01, 2.07], "O6": [6.05, 2.25, 0.12], "O7": [5.04, 1.19, 2.34], "O8": [9.49, 0.62, 6.56], "O9": [10.69, 4.93, 5.91], "O11": [4.32, 3.19, 3.66], "O12": [0.66, 2.13, 4.85], "O13": [10.22, 9.99, 6.25], "O16": [8.37, 5.5, 6.97], "O17": [2.04, 1.03, 6.72], "O18": [3.09, 10.48, 5.96], "O19": [2.79, 3.72, 0.36], "O21": [8.03, 3.89, 0.27], "O22": [11.28, 9.83, 0.25], "O23": [8.29, 1.43, -0.61], "O24": [7.24, 6.46, 2.18], "O25": [7.21, 0.96, 5.3], "O27": [1.06, 5.71, 0.43], "O28": [10.95, 7.54, 5.8], "O29": [10.73, -0.1, 4.44], "O30": [2.54, 1.91, 2.32], "O31": [4.47, 5.61, 4.12], "O34": [10.18, 0.29, 10.77], "O35": [3.74, 1.22, 0.09], "O36": [8.63, 3.03, 6.22], "O37": [5.21, 3.94, 6.0], "O38": [3.55, 5.56, 7.24], "O39": [9.05, 4.5, 2.55], "O40": [5.58, 11.32, 0.47], "O42": [0.8, 4.08, 9.78], "O44": [6.71, 4.32, 3.76], "O46": [5.72, 10.35, 5.67], "O47": [10.48, 4.84, 0.39], "O49": [6.59, 3.29, 9.48], "O51": [0.43, 3.1, 7.34], "O52": [8.42, 6.16, 4.46], "O55": [3.98, 3.11, 8.31], "O56": [3.61, 0.8, 4.53], "O58": [9.99, 2.37, 1.12], "O59": [5.34, 7.83, 3.39], "O64": [8.4, 8.04, 6.3], "O66": [4.79, 0.52, 7.26], "O67": [4.59, 9.65, 7.97], "O69": [-0.05, 0.5, 2.74], "O70": [1.06, 11.33, 4.49], "O71": [10.63, 9.47, 2.45], "O72": [1.26, 6.41, 6.17], "Si73": [6.8, 2.53, 10.84], "Si74": [2.67, 0.02, 5.61], "Si79": [3.88, 3.96, 6.99], "Si82": [5.22, 1.05, 0.74], "Si85": [9.39, 3.89, 1.09], "Si86": [8.11, 1.5, 6.6], "Si87": [10.54, 10.77, 1.41], "Si88": [7.81, 6.6, 5.89], "Si89": [9.58, 1.05, 0.23], "Si90": [4.53, 10.75, 6.73], "Si91": [1.59, 4.66, 11.07], "Si92": [9.49, 11.13, 5.38], "Si95": [2.76, 6.83, 6.69], "Si96": [7.84, 5.34, 3.2], "Si99": [0.24, 0.64, 4.33], "Si100": [1.44, 2.47, 6.26], "Si101": [9.45, 4.28, 6.81], "Si102": [5.23, 4.22, 4.42], "Si105": [3.85, 1.74, 3.26], "Si107": [-0.22, 6.49, 6.81]}}], "notes_on_the_results": {"warnings": ["HSE06 often shares a hole between two O in silica, as at five of our six sites of Al there, where spin resonance finds it on one."]}}